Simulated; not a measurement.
{"formula": "NbPt2Cu", "space_group": "P4/mmm", "property": "Bader charges", "method": {"name": "r²SCAN, with Bader's analysis of the density", "program": "our DFT code", "known_error": "In our tests on over 100 crystals, our DFT code's and VASP's mean charges of an element differed by 0.01 e in the median, and by about 0.3 e at most, in perchlorates, where our DFT code's match a calculation with all the electrons."}, "notes": ["A Bader charge is not an oxidation state: in a salt it's usually smaller, and in an alloy it also counts how the atoms share the space.", "Our own script averages the atoms' charges, and gives any maximum of the density on a bond between two like atoms of a non-metal or metalloid to those atoms.", "Electrons between the atoms, as in an electride, count as an atom's unless the density has a maximum there.", "The values leave out spin–orbit coupling."], "values": {"mean_charges_e": {"Nb": 1.29, "Pt": -0.8, "Cu": 0.31}, "mean_basin_volumes_Å3": {"Nb": 12.5, "Pt": 18.1, "Cu": 10.6}}, "structure": {"cell": {"a": 2.84, "c": 7.355}, "sites": [["Nb", "1a", 0, 0, 0], ["Pt", "2h", 0.5, 0.5, 0.2631], ["Cu", "1b", 0, 0, 0.5]], "relaxed_in": "r²SCAN", "starting_structure": "a calculated one from the Alexandria database"}, "ground_state": {"method": "r²SCAN", "program": "our DFT code", "energy_above_hull_meV_per_atom": 98, "magnetic_order": "none"}, "notes_on_the_results": {"notes": ["The remaining notes are on the crystal's structure and ground state.", "The crystal lies 98 meV per atom above another structure of this formula, one from OQMD in space group Pmmn."]}, "run_times": {"this_property": ["Our DFT code, r²SCAN single point with Bader charges (4 atoms, 3,468 k-points): 31 s on 4 vCPUs (Intel Xeon)."]}}